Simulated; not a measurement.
{"formula": "SrAu8Bi3", "space_group": "P3m1", "property": "relaxed structure and formation energy", "method": {"name": "r²SCAN", "program": "dft", "known_error": "On compounds other than oxides and halides in our tests, it missed measured formation enthalpies by 0.06 eV per atom and volumes by 1.6% on average. Its competing phases and elements may have used any of our builds. Put on one zero, their energies agreed within 0.13 meV per atom in nine of ten, but about one magnetic run in fifty ended in another state."}, "notes": ["A learned potential took the relaxation's first steps, and DFT finished it. No distortion of lower symmetry was looked for, except any that an order of spins or orbitals brings, so the crystal may be unstable against one.", "The values with spin–orbit coupling rest on a further run, with no atom moved. All the others leave it out. In our tests on four compounds of Pb, formation energies lay 0.12 eV per atom below measured enthalpies on average without the coupling, and 0.03 below with it.", "The hull is built from a list of measured and predicted phases of these elements, in the same method. Most of those were relaxed by a learned potential and then loosely by DFT, which in a few left the potential's cell as it was.", "In our tests the cohesive energies of 22 transition metals missed by 0.4 eV per atom on average, and a compound carries its elements' errors in proportion.", "Without spin–orbit coupling, which lowers free atoms of Tl, Pb, Bi and Po, the cohesive energy is too high.", "The states at the Fermi level are averaged over about 0.1 eV.", "A label such as Au1 counts that element's sites, in the structure's order.", "The formation energy is relative to fcc Sr (ferromagnetic in r²SCAN, unlike the real metal; the moments lower that metal by about 8 meV per Sr atom), fcc Au and rhombohedral Bi."], "caution": "Some of these results are doubtful; see the notes after them.", "structure": {"cell": {"a": 5.717, "c": 9.331}, "sites": [["Sr", "1a", 0, 0, 0], ["Au", "1b", "1/3", "2/3", 0.066], ["Au", "1b", "1/3", "2/3", 0.5688], ["Au", "3d", 0.165, 0.835, 0.3147], ["Au", "3d", 0.5023, 0.4977, 0.821], ["Bi", "1a", 0, 0, 0.599], ["Bi", "1c", "2/3", "1/3", 0.1529], ["Bi", "1c", "2/3", "1/3", 0.534]], "relaxed_in": "r²SCAN", "before_relaxation": {"source": "a calculated one from the Alexandria database", "space_group": "P3m1", "cell": {"a": 5.771, "c": 9.373}, "sites": [["Sr", "1a", 0, 0, 0], ["Au", "1b", "1/3", "2/3", 0.0648], ["Au", "1b", "1/3", "2/3", 0.5678], ["Au", "3d", 0.1644, 0.8356, 0.3143], ["Au", "3d", 0.5028, 0.4972, 0.8183], ["Bi", "1a", 0, 0, 0.6039], ["Bi", "1c", "2/3", "1/3", 0.1449], ["Bi", "1c", "2/3", "1/3", 0.5236]]}}, "values": {"formation_energy_eV_per_atom": -0.195, "energy_above_hull_meV_per_atom": 53, "cohesive_energy_eV_per_atom": 3.2, "band_gap_eV": 0.0, "states_at_fermi_level_per_eV_per_atom": 0.21, "unenhanced_sommerfeld_coefficient_mJ_per_K2_per_mol_of_atoms": 0.5, "density_g_per_cm3": 14.4, "volume_Å3_per_atom": 22.01, "magnetic_order": "none", "formation_energy_with_spin_orbit_eV_per_atom": -0.172, "band_gap_with_spin_orbit_eV": 0.0, "states_at_fermi_level_with_spin_orbit_per_eV_per_atom": 0.27, "dimensions_of_bonding": 3, "is_polar": true, "nearest_neighbours_Å": {"Au–Au": 2.82, "Au–Bi": 3.12, "Sr–Au": 3.31}, "neighbours": {"Sr": "12 Au (6 at 3.31 and 6 at 3.36 Å) and 4 Bi (3 at 3.60 and 1 at 3.74 Å)", "Au1": "6 Au (3 at 2.83 and 3 at 2.86 Å), 3 Sr at 3.36 Å and 3 Bi at 3.40 Å [icosahedron]", "Au2": "6 Au (3 at 2.89 and 3 at 2.90 Å) and 6 Bi (3 at 3.31 and 3 at 3.32 Å) [icosahedron]", "Au3": "6 Au at 2.83 to 2.90 Å, 5 Bi (1 at 3.12, 2 at 3.23 and 2 at 3.52 Å) and 1 Sr at 3.36 Å [icosahedron]", "Au4": "6 Au at 2.82 to 2.90 Å, 4 Bi (1 at 3.13, 1 at 3.50 and 2 at 3.53 Å) and 2 Sr at 3.31 Å [icosahedron]", "Bi1": "12 Au (3 at 3.12, 3 at 3.31 and 6 at 3.53 Å), 3 Bi at 3.36 Å and 1 Sr at 3.74 Å", "Bi2": "12 Au (6 at 3.23, 3 at 3.40 and 3 at 3.50 Å), 1 Bi at 3.56 Å and 3 Sr at 3.60 Å", "Bi3": "12 Au (3 at 3.13, 3 at 3.32 and 6 at 3.52 Å) and 4 Bi (3 at 3.36 and 1 at 3.56 Å)"}, "lowest_mixture_of_other_formulas": [{"formula": "AuBi", "space_group": "P6_3/mmc", "share_of_atoms": 0.5, "formation_energy_eV_per_atom": -0.012, "structure_is_from": "Alexandria"}, {"formula": "SrAu5", "space_group": "P6/mmm", "share_of_atoms": 0.5, "formation_energy_eV_per_atom": -0.482, "structure_is_from": "the Materials Project"}], "energy_above_that_mixture_meV_per_atom": 53}, "notes_on_the_results": {"notes": ["Another structure of this formula, one from Alexandria in space group R3m, lies 16 meV per atom below the crystal. That structure has a formation energy of −0.211 eV per atom and 21.9 Å³ per atom, and is listed with 12 atoms in its primitive cell. On its own mesh of k-points, that structure's gap is zero in r²SCAN.", "No lower state came from starting with parallel spins."]}, "run_times": {"relaxation_and_ground_state": ["The learned potential PET-MAD, first guess at the structure, which DFT may not use (12 atoms): 12 s on 4 vCPUs (Intel Xeon).", "r²SCAN single point, 5 runs (12 atoms): from 26 s (144 k-points, light settings) to 70 s (450 k-points) on 4 vCPUs (Intel Xeon), summing to 3.5 min.", "r²SCAN relaxation (12 atoms, 196 k-points, 6 steps): 33 s on 16 vCPUs (Intel Xeon).", "r²SCAN single point with band energies (12 atoms, 240 k-points, bands at 117 k-points): 57 s on 16 vCPUs (Intel Xeon).", "r²SCAN single point with density of states (12 atoms, 100 k-points, 800-point k-mesh for the density of states): 20 s on 16 vCPUs (Intel Xeon).", "r²SCAN+SOC single point with density of states (12 atoms, 100 k-points, 800-point k-mesh for the density of states): 77 s on 16 vCPUs (Intel Xeon).", "Together these used 65 vCPU-minutes."]}}